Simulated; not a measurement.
{"formula": "KCuF3", "space_group": "P4/mbm", "property": "magnetic ground state among collinear orders", "method": {"name": "r²SCAN", "program": "dft", "known_error": "On insulators without a U in our tests, it told rightly whether a magnet has a net moment or is an antiferromagnet in 124 of 135, missed measured ordered moments by 0.4 μB on average, and gave an order to 9 of 22 that really have none. Its competing phases and elements may have used one too. Put on one zero, their energies agreed within 0.13 meV per atom in nine of ten, but about one magnetic run in fifty ended in another state."}, "notes": ["The moments are spins alone, and a site's is that within a sphere whose radius is about 0.4 of its atom's shortest bond.", "A label such as F2 counts that element's sites, in the structure's order."], "caution": "Some of these results are doubtful; see the notes after them.", "values": {"magnetic_order": "antiferromagnetic", "kind_of_order_is_decided_in_this_method": true, "net_moment_μB_per_formula_unit": 0.0, "site_moments_μB": {"Cu": [0.73, -0.73], "F2": [0.06, -0.06]}, "list_of_orders": [{"order": "the ground state's order (spins opposed in all of the Cu–Cu pairs at 3.95 Å, none at 4.10 Å and none at 5.79 Å)", "energy_meV_per_magnetic_atom": -48}, {"order": "spins opposed in all of the Cu–Cu pairs at 3.95 Å, half at 4.10 Å and half at 5.79 Å", "energy_meV_per_magnetic_atom": -38}, {"order": "spins opposed in all of the Cu–Cu pairs at 3.95 Å, half at 4.10 Å and all at 5.79 Å", "energy_meV_per_magnetic_atom": -36}, {"order": "spins opposed in all of the Cu–Cu pairs at 3.95 Å, all at 4.10 Å and none at 5.79 Å", "energy_meV_per_magnetic_atom": -26}, {"order": "parallel spins", "energy_meV_per_magnetic_atom": 0}]}, "structure": {"cell": {"a": 5.827, "c": 3.907}, "sites": [["K", "2a", 0, 0, 0], ["Cu", "2c", 0, 0.5, 0.5], ["F", "2d", 0, 0.5, 0], ["F", "4h", 0.2288, 0.7288, 0.5]], "relaxed_in": "r²SCAN", "starting_structure": "a calculated one from the Materials Project"}, "measured": ["The measured magnetic order is antiferromagnetic, in an A-type pattern, down to 4.4 K, by neutron diffraction, on a sample of two mixed polytypes (Hutchings et al., Physical Review, 1969).", "A real order can be non-collinear, or repeat over a longer distance than any of the few arrangements that are calculated."], "ground_state": {"method": "r²SCAN", "program": "dft", "energy_above_hull_meV_per_atom": 0}, "notes_on_the_results": {"notes": ["By their coarse meshes of k-points, the list's energies can be several meV off.", "Spins are opposed in all of the Cu–Cu pairs at 3.91 Å and in none at 4.12 Å. The spins form alternating (001) layers, 3.9 Å apart. The pairs that F bridges at over 140° are Cu–F–Cu at 3.91 Å (180°), all opposed; and Cu–F–Cu at 4.12 Å (180°), all parallel.", "This is the lowest state found from nine collinear starts. The list's distances and energies, per Cu, are from rougher runs with fewer k-points, on the structure relaxed from parallel spins. With the two compared states relaxed and with the full k-points, this state lies 52 meV per Cu below parallel spins. The list leaves out further states, from +5.0 up.", "Without a U, the gap in r²SCAN of a compound with moments on an open d shell can be several times too narrow."]}}